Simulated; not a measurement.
{"formula": "Rb3Mn2Cl4F3", "space_group": "Imm2", "property": "magnetic ground state among collinear orders", "method": {"name": "r²SCAN+U (U = 1.7 eV on Mn)", "program": "dft", "known_error": "On oxides and halides with a U in our tests, it told rightly whether a magnet has a net moment or is an antiferromagnet in 158 of 184, missed measured ordered moments by 0.3 μB on average, and gave an order to 10 of 11 that really have none. Its competing phases and elements may have used any of our builds. Put on one zero, their energies agreed within 0.13 meV per atom in nine of ten, but about one magnetic run in fifty ended in another state."}, "notes": ["The moments are spins alone, and a site's is that within a sphere whose radius is about 0.4 of its atom's shortest bond.", "In our tests on five chlorides and bromides, the gap in r²SCAN with a U was up to 1.5 eV too narrow. We have tested no fluoride, whose gap may be several eV too narrow."], "caution": "Some of these results are doubtful; see the notes after them.", "values": {"magnetic_order": "antiferromagnetic", "kind_of_order_is_decided_in_this_method": true, "net_moment_μB_per_formula_unit": 0.0, "site_moments_μB": {"Mn": [4.22, -4.22]}, "list_of_orders": [{"order": "the ground state's order (spins opposed in all of the Mn–Mn pairs at 4.23 Å, all at 4.26 Å and all at 5.16 Å)", "energy_meV_per_magnetic_atom": -23}, {"order": "spins opposed in all of the Mn–Mn pairs at 4.23 Å, none at 4.26 Å and all at 5.16 Å", "energy_meV_per_magnetic_atom": -19.0}, {"order": "spins opposed in none of the Mn–Mn pairs at 4.23 Å, all at 4.26 Å and all at 5.16 Å", "energy_meV_per_magnetic_atom": -17.6}, {"order": "spins opposed in none of the Mn–Mn pairs at 4.23 Å, none at 4.26 Å and all at 5.16 Å", "energy_meV_per_magnetic_atom": -13.0}, {"order": "parallel spins", "energy_meV_per_magnetic_atom": 0}]}, "structure": {"cell": {"a": 4.232, "b": 25.588, "c": 5.158}, "sites": [["Rb", "2a", 0, 0, 0], ["Rb", "4d", 0, 0.1844, 0.0857], ["Mn", "4d", 0, 0.4168, 0.0824], ["Cl", "4d", 0, 0.3138, 0.0874], ["Cl", "4d", 0, 0.4107, 0.5914], ["F", "2b", 0, 0.5, 0.1077], ["F", "4d", 0, 0.0814, 0.597]], "relaxed_in": "r²SCAN+U (U = 1.7 eV on Mn)", "starting_structure": "a calculated one from the Alexandria database"}, "ground_state": {"method": "r²SCAN+U", "program": "dft", "energy_above_hull_meV_per_atom": 34}, "notes_on_the_results": {"notes": ["By their coarse meshes of k-points, the list's energies can be several meV off.", "Spins are opposed in all of the Mn–Mn pairs at 4.23 Å and in all at 4.26 Å. The pairs that Cl or F bridges at over 140° are Mn–F–Mn at 4.23 Å (175°) and 4.26 Å (173°), all opposed; and Mn–Cl–Mn at 5.16 Å (173°), all opposed.", "This is the lowest state found from ten collinear starts. The list's distances and energies, per Mn, are from rougher runs with fewer k-points, on the structure relaxed from parallel spins. With the full k-points, and relaxed only where that promised a gain, this state lies 23 meV per Mn below parallel spins. Relaxing this order promised next to no gain, so its structure is the one to which the parallel start relaxed. The list leaves out further states, from −11.6 up."]}}